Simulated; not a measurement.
{"formula": "YFeF6", "space_group": "R-3", "property": "effective masses", "method": {"name": "r²SCAN+U without spin–orbit coupling or phonons, as the bare bands' conductivity masses, averaged over each edge's carriers at 300 K", "program": "The DFT code and BoltzTraP2 26.3.1"}, "notes": ["A carrier's mass is the harmonic mean over directions.", "The distance to the next band is the least at one k-point, among the states within 0.1 eV of the edge.", "The moments are held in their order, which a real crystal may have lost at 300 K. Another order, even of nearly the same energy, can halve or double a heavy mass.", "Values are capped at 50 mₑ. A heavier mass is only rough, and the interpolation's noise can make it far too light.", "These masses can depend strongly on the U, and with the same U two codes differed by a quarter in one of our tests. Real carriers in such a crystal may hop as small polarons, which are left out.", "The remaining notes are on the crystal's structure and ground state.", "In our tests on five chlorides and bromides, the gap in r²SCAN with a U was up to 1.5 eV too narrow. We have tested no fluoride, whose gap may be several eV too narrow.", "r²SCAN+U can choose the wrong magnetic order, or give one to a crystal that really has none."], "caution": "Some of these results are doubtful; see the notes after them.", "values": {"electron_mass_mₑ": "over 50", "electron_masses_by_direction_mₑ": {"in the ab plane": 41, "along c": "over 50"}, "electron_density_of_states_mass_mₑ": 49, "effective_density_of_conduction_states_at_300_K_per_cm3": 8.6e+21, "distance_to_the_next_conduction_band_of_its_spin_eV": 0.0, "hole_mass_mₑ": 24, "hole_masses_by_direction_mₑ": {"in the ab plane": 18, "along c": "over 50"}, "hole_density_of_states_mass_mₑ": 21, "effective_density_of_valence_states_at_300_K_per_cm3": 2.3e+21, "distance_to_the_next_valence_band_of_its_spin_eV": 0.0}, "structure": {"cell": {"a": 5.543, "c": 14.29}, "sites": [["Y", "3a", 0, 0, 0], ["Fe", "3b", 0, 0, 0.5], ["F", "18f", 0.0215, 0.4204, 0.2452]], "relaxed_in": "r²SCAN+U (U = 2.5 eV on Fe)", "starting_structure": "a calculated one, made by putting other elements into a structure from the Materials Project or the Crystallography Open Database and relaxing it with the learned potential PET-OMat"}, "ground_state": {"method": "r²SCAN+U", "program": "dft", "energy_above_hull_meV_per_atom": 57, "magnetic_order": "antiferromagnetic"}, "notes_on_the_results": {"notes": ["Electrons: 41.0 mₑ in the ab plane and over 8000 along c, with a harmonic mean of 61. Their density-of-states mass, with all bands and valleys, is 48.8 mₑ. At the edge's own wavevector, the next band of its spin lies 0.06 eV higher. Among the states within 0.1 eV of the edge, that vertical distance falls to zero.", "Holes: 17.6 mₑ in the ab plane and 96 along c, with a harmonic mean of 24.2. Their density-of-states mass, with all bands and valleys, is 20.5 mₑ. At the edge's own wavevector, the next band of its spin lies 0.11 eV lower. Among the states within 0.1 eV of the edge, that vertical distance falls to zero.", "The magnetic cell is twice as large as the crystal's primitive cell. That folds the bands, so the next band can be the same one, brought from another wavevector.", "The interpolation failed our checks on a uniform k-mesh of 242 points, so these masses are from one of 578, with any finer points near the band edges."], "on_the_method": {"known_error": "We have no test on magnets or on bands as narrow as its electrons' and holes', whose masses depend strongly on the functional and the U, and whose real carriers often hop as small polarons."}}, "run_times": {"this_property": ["r²SCAN+U single point with band energies, 10 runs (16 atoms, 196 k-points, spin-polarised): from 14 s (bands at 18 k-points) to 54 s (bands at 320 k-points) on 16 vCPUs (AMD EPYC), summing to 5.6 min.", "BoltzTraP2, band interpolation and Boltzmann transport, 2 runs (16 atoms, 10 bands): 6 s (102 irreducible k-points) and 11 s (667 irreducible k-points) on 4 vCPUs (AMD EPYC).", "Together these used 91 vCPU-minutes."]}}